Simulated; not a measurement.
{"formula": "Cu3PSe2S2", "space_group": "Pmn2_1", "property": "point defect", "of": {"defect": "interstitial Se"}, "method": {"name": "r²SCAN supercell at one k-point, searched from several starting structures in PBEsol, corrected for its size, and set against HSE06's band edges", "program": "VASP 6.6.1, with our DFT code for the band edges and the permittivity, and pydefect 0.10.1 for the correction"}, "notes": ["Charges from +2 to −2 were calculated, in a supercell of 64 atoms whose images lie 11.6 Å apart. There, at one mean-value k-point, away from Γ, VASP relaxed 24 defect structures with PBEsol, and then, with r²SCAN, the best at each charge that the defect held. A relaxation stops, often at its first step in the second functional, once it is predicted to gain under 4 meV more in the first or 8 meV in the second, and that gain is counted. One that runs out of steps may have up to 50 meV left. The size correction (after Kumagai and Oba) uses a static permittivity of 11.4 to 11.8 by axis.", "The remaining notes are on the crystal's structure and ground state.", "r²SCAN puts Cu's and Ag's filled d levels too high, so such a compound's gap is typically 0.6 to 1.1 eV too narrow, and can close."], "caution": "Some of these results are doubtful; see the notes after them.", "values": {"host_band_gap_eV": 1.57, "stable_charges": [1, 0], "further_charges_may_be_stable": true, "transition_levels": [{"charges": "+1/0", "above_valence_band_eV": 0.5, "below_conduction_band_eV": 1.07}], "formation_energy_with_fermi_level_at_valence_band_top_eV": {"+1": 1.68, "0": 2.17, "-2": 5.71}, "formation_energy_with_fermi_level_in_mid_gap_eV": 2.17, "growth_for_these_energies": {"favours_the_defect": "most", "chemical_potentials_from_elements_at_0_K_eV": {"Se": 0.0}, "in_equilibrium_with": ["the phases into which the crystal would decompose, in its place", "elemental Se"]}, "opposite_growth": {"chemical_potentials_from_elements_at_0_K_eV": {"Se": -0.26}, "in_equilibrium_with": ["the phases into which the crystal would decompose, in its place", "solid Cu₃PS₄ from the Materials Project", "solid Cu₃PSe₃S from our own calculations", "solid CuP₂ from the Materials Project", "solid Cu₃Se₂ from the Materials Project"], "adds_to_formation_energy_eV": 0.27}, "unpaired_electrons": {"+1": 1, "0": 0}, "capture_of_a_carrier": {"charge_before": 1, "captures": "electron", "zero_phonon_line_eV": 1.07, "relaxation_energy_eV": 0.07, "mean_phonon_energy_meV": null, "huang_rhys_factor": null, "classical_barrier_to_nonradiative_capture_eV": null, "emission_peak_if_radiative_eV": 1.0, "emission_width_at_300_K_eV": 0.14}}, "structure": {"cell": {"a": 7.371, "b": 6.509, "c": 6.238}, "sites": [["Cu", "2a", 0, 0.1721, 0], ["Cu", "4b", 0.2476, 0.3406, 0.4621], ["P", "2a", 0, 0.8188, 0.492], ["Se", "2a", 0, 0.1435, 0.6127], ["Se", "2a", 0, 0.8241, 0.1311], ["S", "4b", 0.2348, 0.6623, 0.6016]], "relaxed_in": "r²SCAN", "starting_structure": "a calculated one from the Materials Project"}, "ground_state": {"method": "r²SCAN", "program": "our DFT code", "energy_above_hull_meV_per_atom": 19, "magnetic_order": "none"}, "notes_on_the_results": {"notes": ["Aligned by the mean electrostatic potential, HSE06's valence-band top lies 0.56 eV below r²SCAN's, and its conduction-band bottom 0.20 eV above r²SCAN's, whose gap is 0.81 eV with the supercell's settings. Unless it is said below, a deep level stays put while those edges move, so its depth changes by that edge's shift.", "It isn't clear whether one of its orbitals shifts with a band edge from r²SCAN to HSE06, which leaves its acceptor level (between 1.12 and 1.57 eV above the valence-band top) unsettled.", "At a charge of 0, it has 1 S at 2.19 Å, 1 P at 2.24 Å and 1 Cu at 2.57 Å, and one S atom has moved 1.1 Å away from it. At a charge of +1, with one unpaired electron and 48% of the atoms' spin on two Cu and one Se, it has 1 S at 2.26 Å and 3 Cu at 2.42 to 2.48 Å, and one S atom has moved 1.2 Å away from it.", "At a charge of −2 it or the atoms near it can rearrange, but the best such structure that was found misses being stable by 0.39 eV where it comes nearest: it has 1 P at 2.21 Å, 1 Se at 2.31 Å and 2 Cu at 2.57 to 2.94 Å, and one Se atom has moved 1.1 Å away from it.", "These energies put the crystal 19 meV per atom above its competing phases of other formulas, which is within the functional's error, so it is taken as level with them, which narrows the chemical potentials' range or fixes them.", "At a charge of +1 the defect can capture an electron from the conduction-band bottom, which frees 1.07 eV. The atoms then rearrange, by 43.0 amu^½ Å in mass-weighted distance, and give 0.07 eV to phonons, so the emission peaks at 1.00 eV. An atom moves by 1.5 Å or more, so that distance is too long if a like site lies nearer. They relax too little within the cell for the phonons' energy to be told from noise, but by a classical estimate the band is 0.14 eV wide at half its height at 300 K. As it came, that energy is 40 meV, for a Huang–Rhys factor of 1.7, which is only for information. The two states' parabolas cross 3.7 eV up, which is the classical barrier to capture without light. Any error in HSE06's gap passes into these energies. One pair of parabolas doesn't describe so long a move, so the phonons' energy, the Huang–Rhys factor and the barrier can't be trusted. With so little relaxation the barrier can't be told from noise either. In our tests in GaN, this method's emission peaks were 0.15 to 0.9 eV too low.", "These numbers aren't settled, and are only for information. With the Fermi level at the valence-band top, the formation energy came out at 3.86 eV at a charge of −1.", "With the Fermi level at the valence-band top, the formation energy is 2.71 eV at a charge of +2. By these runs that charge is never stable, and in a larger cell the defect may not keep it.", "The level (+1/0) lies inside r²SCAN's own valence band, and would leave the gap if it moved with that edge to HSE06's. Each charge's spin was chosen at a k-point that splits degenerate levels, and in PBEsol unless another came close there, so a higher one may be the true one. Only its likeliest places were calculated, so a lower one may have been missed. Only the nearest neighbours are listed, so longer bonds may be left out."], "on_the_method": {"known_error": "This sort of defect wasn't checked systematically, but donors' levels deeper than 0.1 eV were 0.4 eV from measured ones on average, and anion vacancies' 0.6 eV; formation energies were 0.5 eV off for Schottky and Frenkel pairs, nearly all in halides, and a like calculation of neutral oxygen vacancies was 0.8 eV off."}}, "run_times": {"this_property": ["Our DFT code, r²SCAN single point (16 atoms, 36 k-points): 16 s on 4 vCPUs (Intel Xeon Platinum 8488C).", "Our DFT code, HSE06 single point with band energies (16 atoms, 54 k-points, bands at 3 k-points): 4.8 min on 16 vCPUs (Intel Xeon).", "Our DFT code, r²SCAN single point with band energies (16 atoms, 64 k-points, bands at 4 k-points): 5 s on 16 vCPUs (AMD EPYC).", "Our DFT code, r²SCAN DFPT Γ-point phonons, permittivity and Born charges with their ground state (16 atoms, 96 k-points, 504-point k-mesh for the density and further k-points of its own for the field's response): 4.5 min on 16 vCPUs (AMD EPYC).", "pydefect, finite-size charge corrections, 19 runs: 2 to 3 s each on 4 vCPUs, summing to 45 s.", "Its runs, timed or not, include those on the perfect crystal, and any on an element, but not those behind its hull of competing phases."]}}